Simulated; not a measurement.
{"formula": "CaAgBi2", "space_group": "P4/nmm", "property": "plasma frequency and Fermi velocity", "method": {"name": "r²SCAN+rVV10", "program": "The DFT code and BoltzTraP2 26.3.1", "known_error": "In our tests on 28 metals, its plasma frequencies missed the measured ones by 13% in the median and were mostly too high, most of all in the magnets Fe and FeSn, at 1.7 and 2.6 times the measured."}, "notes": ["BoltzTraP2 interpolated the bands from 4140 irreducible k-points. The sums over the Fermi surface are at 300 K, without spin–orbit coupling. The plasma frequency is Drude's, unscreened. All electrons are taken to have one mean free path λ, which isn't calculated. Correlations that make electrons heavier are left out."], "values": {"plasma_frequency_eV": 4.64, "rms_fermi_velocity_1e5_m_per_s": 7.04, "resistivity_times_mean_free_path_1e-16_ohm_m2": 17.3, "lowest_plasma_frequency_eV": 3.75, "highest_plasma_frequency_eV": 5.03, "resistivity_times_mean_free_path_along_best_axis_1e-16_ohm_m2": 15.7, "resistivity_times_mean_free_path_along_worst_axis_1e-16_ohm_m2": 21.8}, "structure": {"origin_choice": 2, "cell": {"a": 4.603, "c": 10.08}, "sites": [["Ca", "2c", 0.25, 0.25, 0.242], ["Ag", "2a", 0.75, 0.25, 0], ["Bi", "2b", 0.75, 0.25, 0.5], ["Bi", "2c", 0.25, 0.25, 0.8179]], "relaxed_in": "r²SCAN+rVV10", "starting_structure": "a calculated one from the Alexandria database"}, "ground_state": {"method": "r²SCAN+rVV10", "program": "dft", "energy_above_hull_meV_per_atom": 43, "magnetic_order": "none"}, "notes_on_the_results": {"notes": ["The plasma frequency is 5.03 eV in the ab plane and 3.75 along c, with a root mean square of 4.64. On their own k-mesh, these sums have 0.44 states per eV and atom at the Fermi level.", "The resistivity times λ is 15.7 × 10⁻¹⁶ Ω m² in the ab plane and 21.8 along c, with a harmonic mean of 17.3."]}, "run_times": {"this_property": ["r²SCAN+rVV10 single point with band energies (8 atoms, 196 k-points, bands at 50 k-points): 17 s on 4 vCPUs (AMD EPYC).", "r²SCAN+rVV10 single point with band energies, 12 runs (8 atoms, 196 k-points): from 10 s (bands at 105 k-points) to 33 s (bands at 1,380 k-points) on 16 vCPUs (AMD EPYC), summing to 3.8 min.", "BoltzTraP2, band interpolation and Boltzmann transport, 5 runs (8 atoms, 6 bands): from 4 s (50 irreducible k-points) to 17 s (1,560 irreducible k-points) on 4 vCPUs, summing to 40 s.", "BoltzTraP2, band interpolation and Boltzmann transport (8 atoms, 6 bands, 4,140 irreducible k-points): 1.7 min on 32 vCPUs (AMD EPYC).", "Together these used 2.0 vCPU-hours."]}}